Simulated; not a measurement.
{"material": "ZrO2 with Sr on 6.25% of the cation sites and compensating vacancies on 3.12% of the O sites, with the dopants filling adjacent cation planes in turn, normal to the polar phase's b axis, stress-free", "wanted": "its permittivity, stiffness and piezoelectric constants", "series": ["ZrO2 with 2 Sr on cation sites and 2 anion vacancies, in a cell of 32 formula units, stress-free: the dopants' arrangement changes"], "method": "Plane-wave PAW DFT in our DFT code, at 0 K, in a neutral periodic cell of 32 formula units, Zr30Sr2O62, with a smooth cutoff centred at 570 eV (510 in HSE06). Structures were searched with the learned potential PET-MAD, and relaxed on the forces of r²SCAN+rVV10. Vacancies and guest anions are on the lowest sites that a search of each stress-free phase found. The search for the tetragonal phase leans against forms in which Hf and Zr lose their eighth bond, so such a form can lie lower. The cell's edges are relaxed and its angles held, but for the monoclinic one. Values in r²SCAN, PBEsol, LDA and HSE06 are each relaxed again in that functional, on its own lattice. Gaps are between the last filled and the first empty level on four k-points that include Γ, after a search for lower electronic states. Optical permittivities and Born charges are by perturbation theory, on k-points that our DFT code refines. The ions' harmonic response, the stiffness and the Berry phases are by finite differences on the k-point (¼, ¼, ¼), and in HSE06 on those four points.", "definitions": "Permittivities are relative and at fixed strain, stiffnesses are at fixed field, and piezoelectric constants are the proper ones. All are those of one domain, with no part from moving walls, hopping defects or a change of phase. Axes 1, 2 and 3 are x, y and z, which lie along or near each cell's a, b and c. In the polar phase a is the long axis, and c points along the polarisation as counted from the fluorite structure. The tetragonal phase has a cell like the fluorite's, and its fourfold axis is that of its largest shift, which is usually a. d33f is along c, with the plane across it clamped. A mean is a third of the trace. The effective polar frequency is that at which one vibration with all the Born charges' strength would give the ions' part of the permittivity. The shifts are means along axis 3, for a field or a strain along it, and linearity is tested only there. Coordinations are Hoppe's effective ones.", "known_errors": ["Mean errors of r²SCAN+rVV10 against measurements at room temperature, with marks that were set beforehand: monoclinic and polar fluorites' static permittivity, 17% on 4 values (mark 25%); bulk yttria-stabilised zirconia's static permittivity, 21% on 4 values (mark 20%) and 44% on 1 change with doping, which misses; doped tetragonal and cubic films' static permittivity, 41% on 6 values (mark 25%), which misses; yttria-stabilised zirconia's optical permittivity, 9% on 1 value (mark 10%).", "For HfO2 and its alloys alone, the sizes were off by these amounts: static permittivity −31 to +145% (8 values).", "For ZrO2 and its alloys alone, the sizes were off by these amounts: static permittivity −11 to +27% (6 values); optical permittivity +9% (1 value).", "Laboratories differ by up to about half on these permittivities. Stiffnesses, piezoelectric constants, strained films and uncompensated vacancies weren't checked against measurements.", "Against denser k-meshes, in one or two doped cells, the semilocal permittivities, stiffnesses and e33 moved by 0.2% at most, and the shears' e by under 2%, but the one k-point splits tetragonal HfO2's two equal principal values by up to 6%.", "In 16 polar cells VASP, along our DFT code's patterns of shifts, differed on average by 2.9% in the ions' part of ε33, 3.7% in e33 and 0.6% in C33.", "In 3 doped hafnias, the standard deviation between two or three quasi-random arrangements was 0 to 2% in the monoclinic phase's mean static permittivity, 1 to 5% in the polar one's, 18 to 39% in the tetragonal one's and 7 to 43% in e33.", "In 5 doped zirconias, the standard deviation between two or three quasi-random arrangements was 0 to 1% in the monoclinic phase's mean static permittivity, 1 to 10% in the polar one's, 2 to 7% in the tetragonal one's and 3 to 32% in e33."], "phases": {"polar orthorhombic (Pca2₁)": {"mean_static_permittivity": {"r²SCAN+rVV10": 25.1, "r²SCAN": 26.3, "PBEsol": 26.5, "LDA": 24.6, "HSE06": 25.8}, "static_permittivity_11_22_33": {"r²SCAN+rVV10": [22.7, 25.4, 27.2], "r²SCAN": [23.8, 26.7, 28.3], "PBEsol": [23.9, 27.2, 28.5], "LDA": [21.9, 25.1, 26.8], "HSE06": [23.8, 26.0, 27.7]}, "mean_optical_permittivity": {"r²SCAN+rVV10": 4.92, "r²SCAN": 4.89, "PBEsol": 5.36, "LDA": 5.35, "HSE06": 4.55}, "e33_C_per_m2": {"r²SCAN+rVV10": -1.18, "r²SCAN": -1.15, "PBEsol": -1.16, "LDA": -1.23, "HSE06": -1.23}, "e31_C_per_m2": {"r²SCAN+rVV10": -1.39, "r²SCAN": -1.75, "PBEsol": -1.37, "LDA": -0.87, "HSE06": -2.0}, "e32_C_per_m2": {"r²SCAN+rVV10": -1.57, "r²SCAN": -1.66, "PBEsol": -1.54, "LDA": -1.38, "HSE06": -1.71}, "e15_C_per_m2": {"r²SCAN+rVV10": -0.4, "r²SCAN": -0.57, "PBEsol": -0.4, "LDA": -0.2, "HSE06": -0.73}, "e24_C_per_m2": {"r²SCAN+rVV10": 0.55, "r²SCAN": 0.49, "PBEsol": 0.58, "LDA": 0.66, "HSE06": 0.34}, "d33_pm_per_V": {"r²SCAN+rVV10": -1.5, "r²SCAN": -1.1, "PBEsol": -1.5, "LDA": -2.2, "HSE06": -1.1}, "d31_pm_per_V": {"r²SCAN+rVV10": -2.6, "r²SCAN": -4.3, "PBEsol": -2.7, "LDA": -0.5, "HSE06": -5.8}, "d32_pm_per_V": {"r²SCAN+rVV10": -3.1, "r²SCAN": -3.1, "PBEsol": -3.2, "LDA": -2.9, "HSE06": -2.8}, "d15_pm_per_V": {"r²SCAN+rVV10": -5.9, "r²SCAN": -9.5, "PBEsol": -6.3, "LDA": -2.7, "HSE06": -13.7}, "d24_pm_per_V": {"r²SCAN+rVV10": 6.8, "r²SCAN": 6.2, "PBEsol": 7.8, "LDA": 8.3, "HSE06": 4.2}, "d33f_pm_per_V": {"r²SCAN+rVV10": -3.28, "r²SCAN": -3.24, "PBEsol": -3.35, "LDA": -3.39, "HSE06": -3.38}, "C11_C22_C33_GPa": {"r²SCAN+rVV10": [326, 344, 359], "r²SCAN": [302, 339, 355], "PBEsol": [314, 332, 346], "LDA": [349, 353, 365], "HSE06": [289, 348, 363]}, "C23_C13_C12_GPa": {"r²SCAN+rVV10": [121, 104, 131], "r²SCAN": [117, 94, 119], "PBEsol": [118, 103, 127], "LDA": [130, 120, 146], "HSE06": [116, 85, 114]}, "C44_C55_C66_GPa": {"r²SCAN+rVV10": [82, 70, 100], "r²SCAN": [80, 63, 95], "PBEsol": [77, 65, 95], "LDA": [81, 73, 103], "HSE06": [80, 59, 95]}, "Hill_bulk_and_shear_moduli_GPa": {"r²SCAN+rVV10": [193, 93], "r²SCAN": [183, 89], "PBEsol": [187, 88], "LDA": [206, 95], "HSE06": [179, 89]}, "gap_eV": {"r²SCAN+rVV10": 3.86, "r²SCAN": 3.93, "PBEsol": 3.43, "LDA": 3.39, "HSE06": 5.05}, "lattice_constants_A": {"r²SCAN+rVV10": [5.291, 5.068, 5.131], "r²SCAN": [5.309, 5.08, 5.146], "PBEsol": [5.277, 5.058, 5.119], "LDA": [5.23, 5.022, 5.078], "HSE06": [5.294, 5.067, 5.131]}, "what_explains_them_in_r²SCAN+rVV10": {"volume_per_cation_site_A3": 34.4, "density_g_per_cm3": 5.889, "by_element": {"Sr": {"coordination": 6.9, "bond_A": 2.486, "bader_charge_e": 1.59, "mean_born_charge_e": 2.62, "shift_against_O_pm_per_MV_per_cm": 0.91, "shift_against_O_pm_per_percent_of_strain": -1.13}, "Zr": {"coordination": 6.4, "bond_A": 2.137, "bader_charge_e": 2.68, "mean_born_charge_e": 5.31, "shift_against_O_pm_per_MV_per_cm": 0.94, "shift_against_O_pm_per_percent_of_strain": -0.91}, "O": {"coordination": 3.2, "bond_A": 2.139, "bader_charge_e": -1.35, "mean_born_charge_e": -2.65}}, "largest_shear_stress_that_the_held_shape_leaves_GPa": 0.5, "anions'_mean_polar_shift_A": 0.274, "vacancies'_and_guest_anions'_sites": [{"what": "anion vacancy", "bonded_sites": ["Sr", "Zr", "Zr"], "nearest_dopant_A": 2.0, "nearest_vacancy_A": 5.1}, {"what": "anion vacancy", "bonded_sites": ["Sr", "Zr", "Zr"], "nearest_dopant_A": 2.0, "nearest_vacancy_A": 5.1}], "effective_polar_frequency_per_cm": 295, "ions'_part_of_the_permittivity_33": {"linear": 22.3, "between fields of ±1 MV/cm": 22.4}, "with_the_ions_clamped": {"e33_C_per_m2": 0.55, "C33_GPa": 405}, "ions'_part_of_e33_C_per_m2": {"linear": -1.73, "between strains of ±0.5%": -1.73}}}, "tetragonal (P4₂/nmc)": {"mean_static_permittivity": {"r²SCAN+rVV10": 33.9, "r²SCAN": 36.5, "PBEsol": 36.9, "LDA": 32.9, "HSE06": 36.4}, "static_permittivity's_principal_values": {"r²SCAN+rVV10": [30.3, 34.0, 37.5], "r²SCAN": [32.7, 36.9, 40.0], "PBEsol": [32.4, 37.5, 41.0], "LDA": [29.3, 33.8, 35.5], "HSE06": [32.1, 38.3, 38.8]}, "mean_optical_permittivity": {"r²SCAN+rVV10": 4.98, "r²SCAN": 4.95, "PBEsol": 5.43, "LDA": 5.43, "HSE06": 4.62}, "Hill_bulk_and_shear_moduli_GPa": {"r²SCAN+rVV10": [200, 68]}, "gap_eV": {"r²SCAN+rVV10": 4.15, "r²SCAN": 4.16, "PBEsol": 3.65, "LDA": 3.66, "HSE06": 5.34}, "lattice_constants_A": {"r²SCAN+rVV10": [5.151, 5.137, 5.131], "r²SCAN": [5.166, 5.152, 5.142], "PBEsol": [5.135, 5.122, 5.119], "LDA": [5.088, 5.078, 5.077], "HSE06": [5.147, 5.134, 5.125]}, "share_of_Hf_and_Zr_with_eight_bonds_of_those_that_vacancies_allow": {"r²SCAN+rVV10": 0.8, "r²SCAN": 0.8, "PBEsol": 0.8, "LDA": 0.8, "HSE06": 0.8}, "what_explains_them_in_r²SCAN+rVV10": {"volume_per_cation_site_A3": 33.94, "density_g_per_cm3": 5.969, "by_element": {"Sr": {"coordination": 7.4, "bond_A": 2.487, "bader_charge_e": 1.6, "mean_born_charge_e": 2.62, "shift_against_O_pm_per_MV_per_cm": 1.59}, "Zr": {"coordination": 6.7, "bond_A": 2.153, "bader_charge_e": 2.69, "mean_born_charge_e": 5.4, "shift_against_O_pm_per_MV_per_cm": 1.28}, "O": {"coordination": 3.4, "bond_A": 2.16, "bader_charge_e": -1.35, "mean_born_charge_e": -2.7}}, "largest_shear_stress_that_the_held_shape_leaves_GPa": 0.8, "anions'_mean_tetragonal_shift_along_a_b_c_A": [0.15, 0.11, 0.06], "vacancies'_and_guest_anions'_sites": [{"what": "anion vacancy", "bonded_sites": ["Sr", "Zr", "Zr", "Zr"], "nearest_dopant_A": 2.4, "nearest_vacancy_A": 4.0}, {"what": "anion vacancy", "bonded_sites": ["Sr", "Zr", "Zr", "Zr"], "nearest_dopant_A": 2.4, "nearest_vacancy_A": 4.0}], "effective_polar_frequency_per_cm": 250, "ions'_part_of_the_permittivity_33": {"linear": 32.4, "between fields of ±1 MV/cm": 32.4}}}, "monoclinic (P2₁/c)": {"mean_static_permittivity": {"r²SCAN+rVV10": 20.0, "r²SCAN": 20.5, "PBEsol": 20.8, "LDA": 19.5, "HSE06": 19.8}, "static_permittivity's_principal_values": {"r²SCAN+rVV10": [16.7, 21.2, 22.1], "r²SCAN": [17.2, 21.8, 22.4], "PBEsol": [17.4, 22.1, 23.0], "LDA": [16.2, 20.6, 21.6], "HSE06": [17.1, 20.9, 21.3]}, "mean_optical_permittivity": {"r²SCAN+rVV10": 4.78, "r²SCAN": 4.74, "PBEsol": 5.17, "LDA": 5.18, "HSE06": 4.4}, "Hill_bulk_and_shear_moduli_GPa": {"r²SCAN+rVV10": [149, 82]}, "gap_eV": {"r²SCAN+rVV10": 3.99, "r²SCAN": 4.07, "PBEsol": 3.56, "LDA": 3.5, "HSE06": 5.2}, "lattice_constants_A": {"r²SCAN+rVV10": [5.306, 5.129, 5.261], "r²SCAN": [5.345, 5.161, 5.256], "PBEsol": [5.312, 5.135, 5.24], "LDA": [5.256, 5.086, 5.21], "HSE06": [5.338, 5.161, 5.23]}, "what_explains_them_in_r²SCAN+rVV10": {"angles_deg": [90.0, 90.0, 98.6], "volume_per_cation_site_A3": 35.39, "density_g_per_cm3": 5.723, "by_element": {"Sr": {"coordination": 5.9, "bond_A": 2.429, "bader_charge_e": 1.59, "mean_born_charge_e": 2.65, "shift_against_O_pm_per_MV_per_cm": 0.85}, "Zr": {"coordination": 6.5, "bond_A": 2.136, "bader_charge_e": 2.67, "mean_born_charge_e": 5.24, "shift_against_O_pm_per_MV_per_cm": 0.61}, "O": {"coordination": 3.3, "bond_A": 2.141, "bader_charge_e": -1.34, "mean_born_charge_e": -2.62}}, "largest_shear_stress_that_the_held_shape_leaves_GPa": 0.5, "vacancies'_and_guest_anions'_sites": [{"what": "anion vacancy", "bonded_sites": ["Sr", "Zr", "Zr"], "nearest_dopant_A": 2.1, "nearest_vacancy_A": 5.3}, {"what": "anion vacancy", "bonded_sites": ["Sr", "Zr", "Zr"], "nearest_dopant_A": 2.1, "nearest_vacancy_A": 5.3}], "effective_polar_frequency_per_cm": 334, "ions'_part_of_the_permittivity_33": {"linear": 16.5, "between fields of ±1 MV/cm": 16.5}}}}, "changes": {"from": "ZrO2 with Sr on 6.25% of the cation sites and compensating vacancies on 3.12% of the O sites, stress-free", "the polar phase's mean static permittivity": {"r²SCAN+rVV10": -0.4, "r²SCAN": -0.3, "PBEsol": -0.3, "LDA": -0.6, "HSE06": -0.2, "methods_agree_on_the_sign": "too close to tell"}, "the polar phase's e33, in C/m²": {"r²SCAN+rVV10": 0.41, "r²SCAN": 0.22, "PBEsol": 0.29, "LDA": 0.5, "HSE06": 0.06, "methods_agree_on_the_sign": "yes"}, "the polar phase's d33 with its plane clamped, in pm/V": {"r²SCAN+rVV10": 1.44, "r²SCAN": 0.82, "PBEsol": 1.07, "LDA": 1.65, "HSE06": 0.31, "methods_agree_on_the_sign": "yes"}, "the tetragonal phase's mean static permittivity": {"r²SCAN+rVV10": -15.9, "r²SCAN": -34.4, "PBEsol": -15.2, "LDA": -5.3, "HSE06": -46.6, "methods_agree_on_the_sign": "yes"}, "the monoclinic phase's mean static permittivity": {"r²SCAN+rVV10": -0.8, "r²SCAN": -0.5, "PBEsol": -0.5, "LDA": -0.2, "HSE06": -0.4, "methods_agree_on_the_sign": "too close to tell"}}, "r²SCAN+rVV10_structure_of_the_polar_phase": {"cell_A": [[10.582, 0.0, 0.0], [0.0, 10.137, 0.0], [0.0, 0.0, 10.263]], "fractional_positions": {"Sr": "0.9968 0.0112 0.0039; 0.9968 0.0112 0.5039", "Zr": "0.0119 0.7577 0.7529; 0.0119 0.7577 0.2529; 0.9799 0.4903 0.0000; 0.9799 0.4903 0.5000; 0.0097 0.2681 0.7623; 0.0097 0.2681 0.2623; 0.7675 0.9870 0.7437; 0.7675 0.9870 0.2437; 0.7389 0.7618 0.0002; 0.7389 0.7618 0.5002; 0.7619 0.4901 0.7479; 0.7619 0.4901 0.2479; 0.7246 0.2526 0.9978; 0.7246 0.2526 0.4978; 0.4833 0.9843 0.0006; 0.4833 0.9843 0.5006; 0.5161 0.7571 0.7509; 0.5161 0.7571 0.2509; 0.4886 0.4952 0.9971; 0.4886 0.4952 0.4970; 0.5132 0.2550 0.7480; 0.5132 0.2550 0.2480; 0.2586 0.9822 0.7596; 0.2586 0.9822 0.2596; 0.2320 0.7537 0.0015; 0.2320 0.7537 0.5015; 0.2637 0.4933 0.7445; 0.2637 0.4933 0.2444; 0.2535 0.2606 0.9898; 0.2535 0.2606 0.4898", "O": "0.8633 0.8544 0.8712; 0.8748 0.8381 0.6283; 0.8633 0.8544 0.3712; 0.8748 0.8381 0.1283; 0.9299 0.5826 0.8223; 0.8125 0.5828 0.5674; 0.9299 0.5826 0.3223; 0.8125 0.5828 0.0674; 0.8635 0.3468 0.8754; 0.8870 0.3483 0.6223; 0.8635 0.3468 0.3754; 0.8870 0.3483 0.1223; 0.9396 0.0880 0.7605; 0.7910 0.0862 0.5574; 0.9396 0.0880 0.2605; 0.7910 0.0862 0.0574; 0.6129 0.8916 0.8765; 0.6305 0.8924 0.6255; 0.6129 0.8916 0.3765; 0.6305 0.8924 0.1255; 0.6805 0.6543 0.8198; 0.5662 0.6592 0.5708; 0.6805 0.6543 0.3198; 0.5662 0.6592 0.0708; 0.6129 0.3920 0.8713; 0.6336 0.3898 0.6234; 0.6129 0.3920 0.3713; 0.6336 0.3898 0.1234; 0.6767 0.1553 0.8150; 0.5484 0.1585 0.5687; 0.6767 0.1553 0.3150; 0.5484 0.1585 0.0687; 0.3675 0.8513 0.8792; 0.3844 0.8593 0.6291; 0.3675 0.8513 0.3792; 0.3844 0.8593 0.1291; 0.4294 0.5904 0.8184; 0.3171 0.5860 0.5699; 0.4294 0.5904 0.3184; 0.3171 0.5860 0.0699; 0.3675 0.3587 0.8646; 0.3896 0.3585 0.6179; 0.3675 0.3587 0.3646; 0.3896 0.3585 0.1179; 0.4177 0.0967 0.8338; 0.2861 0.0916 0.5851; 0.4177 0.0967 0.3338; 0.2861 0.0916 0.0851; 0.1236 0.8781 0.8747; 0.1397 0.8737 0.6345; 0.1236 0.8781 0.3747; 0.1397 0.8737 0.1345; 0.1792 0.6470 0.8282; 0.0713 0.6393 0.5832; 0.1792 0.6470 0.3282; 0.0713 0.6393 0.0832; 0.1196 0.3941 0.8816; 0.1356 0.3533 0.6269; 0.1196 0.3941 0.3816; 0.1356 0.3533 0.1269; 0.1626 0.1476 0.8466; 0.1626 0.1476 0.3466"}}, "run_times": ["one phase's search with PET-MAD, and its r²SCAN+rVV10 relaxations in our DFT code, 6 runs (94 atoms): 702 to 4,598 s each on 8 vCPUs (AMD EPYC, AMD EPYC 9755, Intel Xeon).", "r²SCAN+rVV10 relaxations and responses to fields and strains, for 3 phases, in our DFT code (94 atoms): 6,421 s on 8 vCPUs (Intel Xeon).", "the phases relaxed again in r²SCAN, in our DFT code, with steps from PET-MAD (94 atoms): 171 s on 8 vCPUs (Intel Xeon).", "r²SCAN relaxations and responses to fields and strains, for 3 phases, in our DFT code (94 atoms): 2,430 s on 8 vCPUs (AMD EPYC).", "the phases relaxed again in PBEsol, in our DFT code, with steps from PET-MAD (94 atoms): 134 s on 8 vCPUs (Intel Xeon).", "PBEsol relaxations and responses to fields and strains, for 3 phases, in our DFT code (94 atoms): 6,396 s on 8 vCPUs (Intel Xeon).", "the phases relaxed again in LDA, in our DFT code, with steps from PET-MAD (94 atoms): 140 s on 8 vCPUs (Intel Xeon).", "LDA relaxations and responses to fields and strains, for 3 phases, in our DFT code (94 atoms): 4,637 s on 8 vCPUs (Intel Xeon).", "HSE06 relaxations and responses to fields and strains, for 3 phases, in our DFT code (94 atoms): 24,685 s on 16 vCPUs (AMD EPYC 9755)."]}